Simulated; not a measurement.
{"formula": "Sr2RuPt3Ge4", "space_group": "P-4m2", "property": "Mössbauer parameters", "of": {"nucleus": "99Ru"}, "method": {"name": "r²SCAN", "program": "dft", "known_error": "In our tests its isomer shifts missed 11 measured ones by 0.06 mm/s on average, of a range of 1.9."}, "notes": ["The parameters are for atoms at rest. Velocities are for the γ ray of 89.4 keV. The coupling is eQVzz, for the excited level's tabulated quadrupole moment Q of +231 mb (Stone, IAEA, INDC(NDS)-0833, 2021).", "The isomer shift is against Ru metal, from the density at the nucleus by a straight line that is fitted to the measured shifts of 11 sites. Four of those are complex ions, which we calculated in salts of our own choice. We haven't compared this nucleus's calculated couplings with measured ones.", "Spin–orbit coupling is left out, which can move the gradients at and beside Pt. In our tests it moved some heavy elements' by next to nothing, and Bi's in Bi₂Se₃ by over half."], "structure": {"cell": {"a": 4.305, "c": 10.409}, "sites": [["Sr", "2g", 0, 0.5, 0.2521], ["Ru", "1a", 0, 0, 0], ["Pt", "1b", 0.5, 0.5, 0], ["Pt", "2g", 0, 0.5, 0.6271], ["Ge", "1c", 0.5, 0.5, 0.5], ["Ge", "1d", 0, 0, 0.5], ["Ge", "2g", 0, 0.5, 0.8754]], "relaxed_in": "r²SCAN", "starting_structure": "a calculated one from the Alexandria database"}, "values": {"sites": {"Ru": {"isomer_shift_mm_per_s": -0.55, "quadrupole_coupling_mm_per_s": -0.15, "Vzz_1e21_V_per_m2": -1.96, "asymmetry": 0, "Vzz_axis": "along c"}}}, "ground_state": {"method": "r²SCAN", "program": "dft", "energy_above_hull_meV_per_atom": 0, "magnetic_order": "none"}, "notes_on_the_results": {"notes": ["By Löwdin's projections, Ru's d orbitals hold 7.49 electrons, and dxy + dx²−y² − (dxz + dyz)/2 − dz² is −0.34, with z along the axis of Vzz. These counts move charge from anions to cations, so they compare only between sites with like neighbours, and to about 0.03 electron. A positive imbalance makes Vzz more positive, but uneven p orbitals, which aren't counted, often outweigh it."]}, "run_times": {"this_property": ["r²SCAN single point with electric field gradients (10 atoms, 2,000 k-points): 24 s on 16 vCPUs (AMD EPYC).", "r²SCAN single point with electric field gradients (10 atoms, 968 k-points): 49 s on 4 vCPUs (AMD EPYC).", "r²SCAN single point (10 atoms, 432 k-points): 42 s on 4 vCPUs (AMD EPYC).", "Together these used 12 vCPU-minutes."]}}